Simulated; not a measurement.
{"property": "capture of carriers at a defect's level", "host": "wurtzite GaN", "formula": "GaN", "space_group": "P6_3mc", "defect": "F on a site of N next to Sn on a site of Ga", "symbol": "F_N–Sn_Ga", "level": "(+2/+1)", "series": ["Capture at the levels of F_N–Sn_Ga in wurtzite GaN", "Capture at the (+2/+1) level of F_N in wurtzite GaN, alone and with a neighbouring defect", "Capture at the (+2/+1) level of Sn_Ga in wurtzite GaN, alone and with a neighbouring defect"], "method": "Every value is calculated by DFT, and not measured, in our plane-wave PAW DFT code. Each is under its method's name: the screened hybrid HSE06; DD-r²SCAN, which is r²SCAN with a share of 1/ε∞ = 0.184 of unscreened exact exchange; the middle-range hybrid HISS; or plain r²SCAN, whose gap is too narrow. The cell has 156 sites, on r²SCAN's lattice, with one mean-value k-point and smooth cutoffs centred on 510 eV (HSE06 and HISS) and 570 eV (DD-r²SCAN and r²SCAN). Each charge's start came from a search of many sites, shapes and spins in r²SCAN and HSE06, on an earlier build. HSE06 relaxed those starts. To find two states that a downhill path joins, one charge's structure is then given the other charge and relaxed. Each method relaxed both states at those spins, and followed each along the line through the minima, with closed shells kept unpolarised. Lower electronic states were searched for at both minima's structures, and not at the other points. The points take a looser SCF tolerance than the default, which moved a test's energy by under 0.2 meV. Where the carrier leaves its orbital on the defect, the difference of the two curves is extended as a straight line. Levels have Kumagai and Oba's correction (Phys. Rev. B 89, 195205), and count from that method's own band edges. The ions beyond the cell are added, as a second vibration that a point charge displaces, to the relaxation energies, Huang–Rhys factors, light, barriers and cross-sections. Cross-sections follow Alkauskas, Yan and Van de Walle (Phys. Rev. B 90, 075202), on each method's anharmonic curves. All take HSE06's electron–phonon coupling with the bands within 26 meV of the edge, uncorrected for the cell's charge, and a point charge's Sommerfeld factor at HSE06's harmonic mean mass. That analysis is by our own code. There is no spin–orbit coupling, dispersion term, vibrational entropy or narrowing of the gap by vibrations.", "lab_check": {"result": "This kind missed most of the marks that were set before it was compared with measurements. Only its levels passed. The figures are HSE06's, mostly for Si, Ge and GaN, and no gate oxide or silicon nitride was checked.", "levels": "Passed in HSE06 and DD-r²SCAN, and missed in the other two. 55 of 57 were found, and missed by 0.13 eV on average (10% of the gap), and by up to 0.67. DD-r²SCAN's missed by 0.13, HISS's by 0.18 and r²SCAN's by 0.28. Differences within a host missed by 0.14 eV, which is 90% of their mean size, though those over 0.2 eV had the right sign in 93% of pairs. The only three in oxides (Ga₂O₃ and ZnO) were all about 0.4 eV too shallow (34 to 71% of their depth). HSE06's gaps of GaN and AlN are 8% too narrow, and the other hybrids' 5 to 16% too wide. Oxides' gaps may be further off.", "relaxation_energies": "Missed. 20 were too large by 0.17 eV on average (53% of the measured mean), as an offset and not a factor, and the other hybrids' were larger still. In GaN about 0.07 eV of that comes from how the measured ones are defined. Changes within a host were good to 28%, and those over 0.1 eV had the right sign in 96% of pairs. Ten phonon energies were 37% too low, largely as they leave out the ions beyond the cell.", "light": "Missed. All 16 energies were too low, by 0.45 eV on average (17%; DD-r²SCAN's missed by 12% and HISS's by 11%) and by up to 1.3 in ZnO, though changes over 0.2 eV within a host all had the right sign. Ten widths in GaN were within 11% on average, but their order was unreliable.", "cross_sections": "Missed badly. 30 of 44 got a value. The 16 that release under three times their relaxation energy were off by a median factor of 10, and by up to 10⁵. The other 14 were off by a median factor of about 6,000, and by up to 10¹⁰ or more, nearly all too low, as were all 7 at attractive centres.", "barriers": "Missed. The cross-sections' own had a value for only 11, which missed by 0.02 eV on average, or as much as their size. Of the 16 classical barriers on the curves, 8 were under 0.1 eV, and the rest were 0.12 to 2.3 eV. So a high barrier or a small cross-section here doesn't show that the real capture is slow."}, "known_error": "A random sample, of 69 levels of 25 defects, was repeated in HSE06 in a cell about twice as large, at one k-point. In gaps over 2 eV the levels moved by 0.3% of the gap on average, the relaxation energies by 1.5% of their mean and the barriers by 5% of theirs. In narrower gaps those were 1.3%, 7% and 27%, the last mostly in a few cases. Cross-sections typically moved under twofold, but at worst by over 10⁵ (in Ge). By the later, fuller set of those repeats, about one in nine distances between the minima, and one in seven Huang–Rhys factors, moved by 10% or more. Searching 26 crossings in all coordinates changed their barriers by about 20% of their mean, and lowered 5 by over 0.1 eV. In a small cell, VASP's HSE06 repeated 172 sums of the two relaxation energies to 0.3% of their mean in the wider gaps, and to 0.5% in the narrower. In one more it ended in another electronic state, and was 55% higher. A barrier that rests on an extended curve is rough. Searching 61 defects again, with three times the random moves, found a lower state at 7 of their 183 stable charges (4%).", "definitions": "Q is the mass-weighted distance along the straight line from the higher charge's minimum (x = 0) to the lower's (x = 1). A charge's relaxation energy is its energy at the other's structure above its own minimum. Its phonon energy is from the cell's curvature along Q about that minimum, and its Huang–Rhys factor counts the phonons in its relaxation. A barrier on the curves is the least classical energy at which the two states meet, with the carrier at its band's edge. Tunnelling or a crossing off the line can make a real activation energy far lower, and a repulsive centre's field adds to it. Marcus's is (released − λ)²/4λ, for the mean relaxation energy λ, where the two are within twofold. A capture is inverted if it releases more than the final charge's relaxation energy. Light's energies are vertical ones, between the level and that band's edge. They're given where they lie in the gap and both charges keep the carrier on the defect, and don't show that it glows. A width is at half height, for a Gaussian. It takes one vibration along the line for all those in the cell, and so is narrower than they would give wherever soft and stiff ones both take part. A cross-section is for direct capture by many phonons alone, into one final structure, and is the coefficient over √(3kT/m), with the density-of-states mass. It leaves out capture through excited or hydrogen-like states, other vibrations, Auger capture and light, so a real one can be far larger. The carrier is taken to be in its band, though many oxides trap holes by themselves. A host's atom between the sites, with an empty site beside it, has sometimes just swung aside by about 1 Å, with its bonds whole. A small v is a vacancy.", "notes_with_values_in_HSE06_unless_they_name_another_method": ["Some of these results are doubtful; see the notes after them."], "band_gap_eV": {"HSE06": 3.21, "DD-r²SCAN": 3.69, "HISS": 4.06, "r²SCAN": 2.36}, "level_above_valence_band_eV": {"HSE06": 1.16, "DD-r²SCAN": 1.41, "HISS": 1.58, "r²SCAN": 0.64}, "distance_between_the_minima_u½Å": {"HSE06": 3.05, "DD-r²SCAN": 3.03, "HISS": 3.03, "r²SCAN": 3.02}, "longest_move_of_an_atom_Å": {"HSE06": 0.39, "DD-r²SCAN": 0.37, "HISS": 0.38, "r²SCAN": 0.38}, "part_of_each_relaxation_energy_from_ions_beyond_the_cell_eV": 0.14, "states": [{"charge": 2, "net_spin_μB": 1, "structure_in_HSE06": "One F lies 0.61 Å from a 4-fold site of N, with 3 Ga at 2.09 to 2.12 Å and 1 Sn at 2.57 Å. One Sn lies on a 4-fold site of Ga, with 3 N at 2.05 to 2.06 Å and 1 F at 2.57 Å. Those two atoms are 2.57 Å apart.", "relaxation_energy_eV": {"HSE06": 0.87, "DD-r²SCAN": 0.88, "HISS": 0.95, "r²SCAN": 0.79}, "phonon_energy_meV": {"HSE06": 26, "DD-r²SCAN": 26, "HISS": 27, "r²SCAN": 25}, "Huang_Rhys_factor": {"HSE06": 30.0, "DD-r²SCAN": 30.0, "HISS": 31.0, "r²SCAN": 28.0}}, {"charge": 1, "net_spin_μB": 0, "structure_in_HSE06": "One F lies between the sites, with 3 Ga at 2.01 to 2.08 Å and 2 N at 2.56 to 2.57 Å. One Sn lies on a 4-fold site of Ga, with 3 N at 2.12 Å. Those two atoms are 2.76 Å apart.", "relaxation_energy_eV": {"HSE06": 0.91, "DD-r²SCAN": 0.93, "HISS": 1.0, "r²SCAN": 0.84}, "phonon_energy_meV": {"HSE06": 27, "DD-r²SCAN": 27, "HISS": 29, "r²SCAN": 26}, "Huang_Rhys_factor": {"HSE06": 30.0, "DD-r²SCAN": 30.0, "HISS": 32.0, "r²SCAN": 28.0}}], "electron_capture": {"reaction": "F_N–Sn_Ga(+2) + e⁻ → F_N–Sn_Ga(+1)", "centre": "attractive", "energy_released_eV": {"HSE06": 2.06, "DD-r²SCAN": 2.28, "HISS": 2.47, "r²SCAN": 1.73}, "barrier_rests_on_an_extended_curve_in": "HSE06, DD-r²SCAN and r²SCAN", "Marcus's_barrier_eV": {"HSE06": 0.38, "DD-r²SCAN": 0.52, "HISS": 0.58, "r²SCAN": 0.25}, "emitted_light_eV": {"HSE06": 1.14, "DD-r²SCAN": 1.35, "HISS": 1.47, "r²SCAN": 0.88}, "its_width_at_0_K_eV": {"HSE06": 0.42, "DD-r²SCAN": 0.43, "HISS": 0.45, "r²SCAN": 0.4}, "absorbed_light_that_frees_the_carrier_eV": {"HSE06": 2.92, "DD-r²SCAN": 3.16, "HISS": 3.42}, "doubts_on_the_cross_section": "An attractive centre often captures much faster through its hydrogen-like states.", "direct_multiphonon_cross_section_at_300_K_cm²": {"HSE06": 6.7e-17, "DD-r²SCAN": 2.5e-18, "HISS": 7.1e-19, "r²SCAN": 1.7e-15}, "its_range_among_the_hybrids_in_decades": 2.0, "in_HSE06": {"coupling_eV_per_u½Å": 0.088, "coupling_taken_at": "F_N–Sn_Ga(+1)", "Sommerfeld_factor_at_300_K": 15.0, "coefficient_at_300_K_cm³_per_s": 1.7e-09, "cross_section_cm²": {"150 K": 1.3e-17, "450 K": 3.2e-16}, "its_activation_energy_near_300_K_eV": 0.09}}, "hole_capture": {"reaction": "F_N–Sn_Ga(+1) + h⁺ → F_N–Sn_Ga(+2)", "centre": "repulsive", "energy_released_eV": {"HSE06": 1.16, "DD-r²SCAN": 1.41, "HISS": 1.58, "r²SCAN": 0.64}, "barrier_on_the_curves_eV": {"HSE06": 0.03, "r²SCAN": 0.01}, "Marcus's_barrier_eV": {"HSE06": 0.02, "DD-r²SCAN": 0.07, "HISS": 0.09, "r²SCAN": 0.01}, "emitted_light_eV": {"HSE06": 0.29, "DD-r²SCAN": 0.53, "HISS": 0.64}, "its_width_at_0_K_eV": {"DD-r²SCAN": 0.41, "HISS": 0.43}, "absorbed_light_that_frees_the_carrier_eV": {"HSE06": 2.07, "DD-r²SCAN": 2.34, "HISS": 2.59, "r²SCAN": 1.48}, "doubts_on_the_cross_section": "With the coupling at F_N–Sn_Ga(+1) instead, HSE06 gives 1.5e-18 cm².", "direct_multiphonon_cross_section_at_300_K_cm²": {"HSE06": 2e-17, "DD-r²SCAN": 3.8e-18, "HISS": 1.6e-18, "r²SCAN": 2.7e-17}, "its_range_among_the_hybrids_in_decades": 1.1, "in_HSE06": {"coupling_eV_per_u½Å": 0.016, "coupling_taken_at": "F_N–Sn_Ga(+2)", "Sommerfeld_factor_at_300_K": 0.0056, "coefficient_at_300_K_cm³_per_s": 2e-10, "cross_section_cm²": {"150 K": 3.5e-18, "450 K": 4.4e-17}, "its_activation_energy_near_300_K_eV": 0.06}}, "agreement_between_methods": {"the_level_lies": {"in the gap's lower half": "HSE06, DD-r²SCAN, HISS and r²SCAN"}, "the_lower_barrier_on_the_curves_is": {"the hole's": "HSE06, DD-r²SCAN, HISS and r²SCAN"}, "the_electron's_capture_is": {"inverted": "HSE06, DD-r²SCAN, HISS and r²SCAN"}, "the_hole's_capture_is": {"inverted": "HSE06, DD-r²SCAN and HISS", "not inverted": "r²SCAN"}, "range_of_λ_among_the_hybrids_as_percent_of_its_mean": 9}, "atoms_in_HSE06": {"orbital_that_takes_the_carrier": "By Löwdin's projections at x = 0.5 and one k-point, which can make like atoms differ, it has 41% on Sn1 (mostly p), 9% on N3 (mostly p), 7% on N2 (mostly p), 7% on N1 (mostly p) and 5% on F1 (mostly p), and 4% on the half of the atoms that is furthest from the defect.", "bonds_and_near_distances_that_change_most_Å_from_+2_to_+1": ["Ga3–F1 2.118 → 2.012", "N1–Sn1 2.054 → 2.117", "N2–Sn1 2.055 → 2.116", "N3–Sn1 2.064 → 2.118", "N3–Ga5 1.958 → 1.929", "Ga4–N3 1.959 → 1.929"], "columns": "atom | place at x = 0, in Å from the defect's middle | move to x = 1, in Å | moments at x = 0 and 1, in μB | Bader charges likewise", "nearest_atoms": ["F1 | 0.00 1.21 -0.44 | 0.00 0.33 -0.21 | 0.09 0.00 | -0.86 -0.86", "Sn1 | 0.00 -1.21 0.44 | 0.00 0.20 -0.03 | 0.38 0.00 | 1.62 1.22", "N1 | -1.68 -2.18 -0.24 | 0.03 0.01 0.02 | 0.09 0.00 | -1.65 -1.67", "N2 | 1.68 -2.19 -0.24 | -0.03 0.00 0.02 | 0.09 0.00 | -1.65 -1.67", "N3 | 0.00 -1.23 2.50 | 0.00 -0.02 0.01 | 0.10 0.00 | -1.64 -1.68", "Ga1 | -1.80 1.72 0.49 | 0.06 -0.05 -0.02 | 0.02 0.00 | 1.70 1.68", "Ga2 | 1.80 1.72 0.50 | -0.06 -0.05 -0.02 | 0.02 0.00 | 1.70 1.67", "Ga3 | 0.00 0.68 -2.49 | 0.00 0.00 0.03 | 0.01 0.00 | 1.71 1.72", "Ga4 | 1.63 -2.15 3.07 | -0.02 0.00 -0.01 | 0.01 0.00 | 1.70 1.70", "Ga5 | -1.63 -2.15 3.07 | 0.02 0.00 -0.01 | 0.01 0.00 | 1.70 1.70"]}, "curves_in_HSE06": {"columns": "x | Q in u½Å | the cell's energy in eV above its own minimum, of F_N–Sn_Ga(+2) | of F_N–Sn_Ga(+1). Brackets mark a point that the curve leaves out, as one charge's electrons are changing their state there or before it, and a dash one that wasn't obtained.", "points": ["-2.22 | -6.76 | 2.285 | –", "-1.44 | -4.40 | 1.324 | (3.348)", "-0.91 | -2.79 | 0.584 | (2.434)", "-0.44 | -1.33 | 0.138 | 1.511", "0.00 | 0.00 | 0.000 | 0.770", "0.25 | 0.76 | 0.046 | 0.442", "0.50 | 1.52 | 0.183 | 0.199", "0.75 | 2.28 | 0.409 | 0.051", "1.00 | 3.05 | 0.723 | 0.000", "1.42 | 4.32 | 1.428 | 0.144", "1.85 | 5.63 | (2.272) | 0.603", "2.29 | 6.98 | – | 1.398", "2.76 | 8.41 | – | 2.590"]}, "host_crystal": {"primitive_cell_Å": ["3.1839 0.0000 0.0000", "-1.5920 2.7574 0.0000", "0.0000 0.0000 5.1846"], "supercell_matrix": [[3, -1, 1], [-2, -3, 2], [1, -2, -2]], "nearest_image_Å": 12.6, "means_over_directions_in_r²SCAN": {"optical_permittivity": 5.43, "static_permittivity": 9.95, "mean_longitudinal_optical_phonon_meV": 91}, "masses_of_one_band_and_valley_in_HSE06": {"electron": {"density_of_states": 0.2, "harmonic_mean": 0.2}, "hole": {"density_of_states": 1.4, "harmonic_mean": 0.51}}}, "notes_on_the_results": {"notes_with_values_in_HSE06_unless_they_name_another_method": ["F_N–Sn_Ga(+2) is never the lowest charge (a negative U), by at least 0.10 eV: +3 and +1 are equal at 1.26 eV from the valence band's edge."]}, "run_times": ["HSE06 relaxation and search for lower electronic states in our DFT code, 3 runs (156 atoms): 21 to 25 s each on one H100.", "HSE06 in our DFT code: both charges' relaxations, the points of both curves, and the searches for lower electronic states (156 atoms): 163 s on one H100.", "HSE06 relaxation of the perfect supercell, and band edges in the primitive cell, in our DFT code (156 atoms): 16 s on one H200.", "HSE06 electron–phonon couplings with the band edges in our DFT code (156 atoms): 130 s on one H100.", "DD-r²SCAN in our DFT code: both charges' relaxations, the points of both curves, and the searches for lower electronic states (156 atoms): 227 s on one H100.", "DD-r²SCAN relaxation of the perfect supercell, and band edges in the primitive cell, in our DFT code (156 atoms): 23 s on one H200.", "HISS in our DFT code: both charges' relaxations, the points of both curves, and the searches for lower electronic states (156 atoms): 247 s on one H100.", "HISS relaxation of the perfect supercell, and band edges in the primitive cell, in our DFT code (156 atoms): 27 s on one H200.", "r²SCAN in our DFT code: both charges' relaxations, the points of both curves, and the searches for lower electronic states (156 atoms): 789 s on 32 vCPUs (Intel Xeon 6975P-C).", "r²SCAN relaxation of the perfect supercell, and band edges in the primitive cell, in our DFT code (156 atoms): 24 s on 32 vCPUs (AMD EPYC)."]}